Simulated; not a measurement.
{"formula": "WCrMnGa", "space_group": "F-43m", "property": "Bader charges", "method": {"name": "r²SCAN, with Bader's analysis of the density", "program": "our DFT code", "known_error": "In our tests on over 100 crystals, our DFT code's and VASP's mean charges of an element differed by 0.01 e in the median, and by about 0.3 e at most, in perchlorates, where our DFT code's match a calculation with all the electrons."}, "notes": ["A Bader charge is not an oxidation state: in a salt it's usually smaller, and in an alloy it also counts how the atoms share the space.", "Our own script averages the atoms' charges, and gives any maximum of the density on a bond between two like atoms of a non-metal or metalloid to those atoms.", "Electrons between the atoms, as in an electride, count as an atom's unless the density has a maximum there.", "The values leave out spin–orbit coupling.", "The remaining notes are on the crystal's structure and ground state.", "r²SCAN puts the magnetic metals Cr, Fe and Co too low in energy beside many of their compounds, so one that has been made can seem unstable, most of all where that element is among its competing phases.", "r²SCAN can give a metal moments that are too large, or that the real one lacks, and can choose the wrong order."], "values": {"mean_charges_e": {"W": -0.19, "Cr": 0.37, "Mn": -0.06, "Ga": -0.12}, "mean_basin_volumes_Å3": {"W": 16.8, "Cr": 10.8, "Mn": 11.8, "Ga": 12.8}}, "structure": {"cell": {"a": 5.934}, "sites": [["W", "4a", 0, 0, 0], ["Cr", "4c", 0.25, 0.25, 0.25], ["Mn", "4d", 0.75, 0.75, 0.75], ["Ga", "4b", 0.5, 0.5, 0.5]], "relaxed_in": "r²SCAN", "starting_structure": "a calculated one from the Open Quantum Materials Database"}, "ground_state": {"method": "r²SCAN", "program": "our DFT code", "energy_above_hull_meV_per_atom": 207, "magnetic_order": "ferrimagnetic"}, "run_times": {"this_property": ["Our DFT code, r²SCAN single point with Bader charges (4 atoms, 16×16×16 k-mesh, spin-polarised): 61 s on 4 vCPUs (Intel Xeon)."]}}